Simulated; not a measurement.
{"material": "amorphous SiO₂/largely crystalline HfO₂ with an oxide layer of Pm", "family": "dipole layers between amorphous silica and largely crystalline hafnia", "design": {"dopant": "Pm", "codopant": null, "share": 50}, "added_cations_1e14_per_cm2": {"Pm": 7.26}, "method": "Learned potentials made this structure. NEP89 quenched the two films, and PET-MAD relaxed them, and then, with every mass set to 25 u, melted the middle of the stack at 5000 K, held it at 3200 K for 4.5 ps, cooled it to 1400 K in 9 ps and then to 100 K, and relaxed it. r²SCAN in our DFT code at 500 eV (PAW, Γ point, dipole correction) then relaxed it for up to 12 steps, towards 0.12 eV/Å. Atoms tagged 0 stayed where the potentials put them, and those tagged 2 moved as one body. The undoped stacks' and crystalline oxides' values were calculated beforehand in our DFT code, with the same PAW files. A threshold shift is the vacuum step of a blank, which is the same stack with a layer of HfO₂, less this stack's. The learned potential is poor for open 4f shells, so it melted La in place of Pm, and only the DFT relaxation tells the two apart. There Pm is trivalent, with its 4f electrons held in the core, so their levels are left out of the gap.", "check_against_measurements": "This method missed its check: for six elements, differences between mean shifts were 0.32 V off, where 0.25 was allowed and predicting no change gives 0.44. That supports a large change's direction, and not its size. The other quantities are unchecked. No measured shift was compared for Pm.", "limits": "There is no silicon channel, gate metal or fixed charge, and the layer was put at the interface by hand. The potentials have no explicit long-range electrostatics. PET-MAD's energies favour large dipoles more than r²SCAN's do, so it probably exaggerates differences between layers. The slab's free faces can set its gap. The melt's height is fixed by an assumed volume for each oxide, which the added thickness mostly repeats.", "note": "This is one small glass. Its step scatters from glass to glass by 0.6 to 1.2 V, depending on the layer, so only the mean of many is a prediction. A state's shares are as our DFT code divides it among the atoms, and another division would give other shares.", "caution": "Some of these results are doubtful; see the notes after them.", "zero_of_the_shifts": "The blank only adds HfO₂ to HfO₂, which should shift nothing, yet its vacuum step lies 0.26 ± 0.05 V from that of the stack with no layer, for an unknown cause. So the zero of these shifts is unsure by about that much, and those from the blank were mostly more negative than the measured ones.", "threshold_shift_of_all_cells_V": {"mean": -0.532, "standard_error": 0.08, "cells": 127, "mean_from_the_stack_with_no_layer": -0.267}, "r2SCAN": {"vacuum_step_hafnia_less_silica_eV": -2.779, "slab_gap_eV": 1.829, "highest_filled_state_shares": {"O": 0.94, "Si": 0.06, "Hf": 0.0, "Pm": 0.0}, "lowest_empty_state_shares": {"O": 0.4, "Si": 0.0, "Hf": 0.6, "Pm": 0.0}, "threshold_shift_V": 0.873, "largest_force_left_eV_per_angstrom": 0.753, "dopants": {"Pm": {"effective_coordination_number": 5.05, "oxygen_bond_angstrom": 2.353, "share_of_its_oxygens_on_Si": 0.55, "share_of_its_oxygens_on_Hf": 0.5}}, "Si_O_Si_bridges": 40, "oxygens_on_one_Si": 16, "O_O_bonds": 0}, "structure_from_the_learned_potentials": {"cell_angstrom": [10.5, 10.5, 30.0], "elements": "O O O O O Si O Si O O O O Si O Si O Si O Si O O O O Si O Si Si Si O Si O O O Si O Si Si O Si Si O O Si O O Si O Si O O O O O O O Si Si O O O O Si O O O O O O Si O O Si O Hf O O O O Hf Hf O O Hf O O Hf O O Hf O Hf O O O O O Hf O Hf O O O O O O O Hf O O O Hf Hf Hf O O Hf O Hf Hf O O O Hf Hf Hf O O O O O O Hf Hf Hf O O Hf O O O O O O Hf O Pm O O O O O O Pm Pm Pm Pm Pm O O Pm Pm O O O", "tags": "00010111010101100110000000010110111000000010110111001100010111111011110112222121121122112121222212112222122121122112121222111122211211121111121211111111111111111111", "positions_angstrom": [[1.98, 3.914, 8.193], [7.871, 2.614, 8.311], [5.545, 5.747, 6.815], [5.196, 8.165, 10.728], [4.013, 0.08, 6.235], [2.152, 2.473, 11.488], [5.572, 4.498, 10.957], [3.142, 6.394, 13.523], [9.98, 6.447, 5.433], [4.334, 3.412, 14.76], [4.756, 4.007, 8.582], [8.986, 0.972, 10.258], [0.583, 4.335, 8.922], [7.142, 9.687, 10.03], [3.967, 8.648, 11.652], [0.914, 9.46, 9.172], [7.845, 2.907, 6.696], [0.528, 5.238, 10.259], [2.122, 10.431, 9.762], [8.814, 4.104, 6.174], [8.344, 1.584, 5.86], [6.611, 7.559, 8.492], [1.002, 4.284, 5.779], [5.262, 9.753, 6.851], [1.362, 9.98, 6.658], [8.335, 0.04, 6.383], [10.143, 5.045, 6.273], [9.095, 7.573, 14.449], [5.351, 8.254, 6.227], [6.722, 3.609, 11.655], [9.71, 6.804, 13.167], [2.798, 0.661, 8.486], [0.835, 3.192, 12.058], [8.442, 10.081, 10.925], [2.985, 2.159, 12.933], [9.176, 7.733, 6.071], [5.084, 4.227, 7.013], [10.095, 8.07, 7.368], [2.203, 3.553, 6.605], [0.196, 9.522, 7.724], [6.27, 3.27, 6.445], [4.989, 9.603, 8.438], [8.598, 0.235, 13.932], [9.394, 0.018, 7.638], [9.503, 8.898, 11.01], [4.169, 4.521, 10.033], [2.123, 1.965, 6.3], [1.236, 7.149, 15.77], [7.94, 10.474, 12.469], [3.217, 3.247, 10.582], [6.756, 10.362, 6.722], [8.835, 9.25, 5.454], [4.411, 9.591, 12.858], [7.38, 0.869, 14.87], [10.26, 2.956, 9.095], [2.582, 0.539, 6.887], [6.294, 7.138, 6.944], [2.894, 9.312, 10.622], [7.734, 7.048, 6.264], [3.056, 4.861, 13.015], [8.137, 3.367, 10.797], [2.938, 3.494, 13.906], [8.205, 3.787, 15.499], [1.938, 8.592, 16.037], [1.71, 1.065, 10.815], [10.331, 5.324, 7.876], [3.397, 5.884, 10.032], [3.018, 7.441, 12.286], [8.809, 2.445, 9.622], [7.376, 4.387, 12.947], [3.7, 4.014, 6.196], [5.985, 8.737, 9.438], [5.641, 2.504, 16.886], [1.861, 7.34, 23.039], [5.359, 0.658, 24.567], [0.111, 0.971, 22.741], [5.358, 3.465, 24.505], [3.457, 7.637, 18.72], [8.862, 2.09, 23.034], [3.485, 8.752, 20.459], [6.153, 7.984, 18.285], [1.859, 0.658, 24.562], [3.879, 3.475, 20.485], [1.79, 7.48, 20.816], [5.362, 8.718, 24.513], [5.362, 7.342, 23.044], [6.1, 2.212, 12.155], [3.068, 4.938, 19.27], [3.612, 10.006, 24.138], [0.277, 5.093, 19.277], [0.112, 10.008, 24.137], [4.875, 5.645, 17.118], [3.61, 0.972, 22.747], [8.861, 5.905, 24.564], [5.356, 5.904, 24.567], [7.115, 8.75, 22.562], [5.065, 0.867, 17.927], [0.11, 6.224, 22.745], [9.003, 1.119, 18.955], [9.219, 1.124, 16.934], [1.859, 5.904, 24.56], [3.61, 6.225, 22.744], [1.857, 3.465, 24.5], [7.11, 6.226, 22.752], [4.497, 10.191, 19.551], [3.604, 3.494, 22.55], [0.108, 4.754, 24.129], [5.171, 7.586, 20.844], [0.11, 8.745, 22.559], [7.608, 7.124, 14.876], [10.487, 3.532, 20.51], [3.607, 4.754, 24.131], [5.359, 2.09, 23.038], [7.286, 5.552, 18.918], [1.749, 6.578, 14.346], [7.112, 10.008, 24.143], [5.54, 2.331, 20.872], [1.859, 2.09, 23.031], [5.345, 6.312, 18.947], [1.864, 8.716, 24.508], [8.859, 3.466, 24.503], [0.106, 3.496, 22.546], [1.842, 1.124, 19.129], [7.622, 2.259, 16.485], [0.079, 9.012, 20.318], [6.985, 0.488, 18.452], [7.109, 3.499, 22.552], [7.111, 0.975, 22.753], [8.862, 8.717, 24.516], [8.889, 7.595, 20.848], [2.334, 1.044, 17.205], [7.109, 4.755, 24.136], [7.168, 3.705, 20.316], [1.783, 6.458, 18.917], [7.899, 2.903, 18.566], [8.865, 0.659, 24.564], [9.055, 6.23, 19.454], [1.897, 2.566, 20.854], [5.42, 4.798, 20.397], [1.89, 10.096, 20.517], [8.942, 10.159, 20.366], [3.619, 8.748, 22.557], [1.735, 3.489, 14.985], [8.862, 7.344, 23.044], [8.871, 2.274, 20.851], [6.804, 9.276, 20.169], [0.264, 10.319, 18.611], [3.676, 2.284, 18.867], [4.419, 6.697, 14.446], [0.238, 2.338, 18.926], [1.794, 6.106, 16.92], [0.016, 7.613, 18.816], [3.301, 3.822, 16.884], [0.605, 0.158, 16.02], [5.199, 1.013, 13.722], [4.412, 8.132, 16.38], [6.364, 5.234, 14.837], [4.833, 10.314, 16.314], [9.83, 1.279, 14.065], [9.737, 3.749, 13.436], [0.58, 7.251, 11.126], [10.124, 7.248, 15.744], [9.21, 9.278, 14.469], [8.845, 4.802, 20.848]]}, "structure_after_r2SCAN": {"cell_angstrom": [10.5, 10.5, 30.0], "elements": "O O O O O Si O Si O O O O Si O Si O Si O Si O O O O Si O Si Si Si O Si O O O Si O Si Si O Si Si O O Si O O Si O Si O O O O O O O Si Si O O O O Si O O O O O O Si O O Si O Hf O O O O Hf Hf O O Hf O O Hf O O Hf O Hf O O O O O Hf O Hf O O O O O O O Hf O O O Hf Hf Hf O O Hf O Hf Hf O O O Hf Hf Hf O O O O O O Hf Hf Hf O O Hf O O O O O O Hf O Pm O O O O O O Pm Pm Pm Pm Pm O O Pm Pm O O O", "tags": "00010111010101100110000000010110111000000010110111001100010111111011110112222121121122112121222212112222122121122112121222111122211211121111121211111111111111111111", "positions_angstrom": [[1.98, 3.914, 8.193], [7.871, 2.614, 8.311], [5.545, 5.747, 6.815], [5.283, 8.196, 10.717], [4.013, 0.08, 6.235], [2.392, 2.429, 11.557], [5.632, 4.682, 10.817], [3.536, 6.259, 13.438], [9.98, 6.447, 5.433], [5.118, 3.082, 14.538], [4.756, 4.007, 8.582], [9.01, 1.009, 10.32], [0.583, 4.335, 8.922], [7.231, 9.699, 9.934], [4.038, 8.657, 11.617], [0.914, 9.46, 9.172], [7.845, 2.907, 6.696], [0.502, 5.169, 10.294], [2.157, 10.396, 9.769], [8.814, 4.104, 6.174], [8.344, 1.584, 5.86], [6.611, 7.559, 8.492], [1.002, 4.284, 5.779], [5.262, 9.753, 6.851], [1.362, 9.98, 6.658], [8.335, 0.04, 6.383], [10.143, 5.045, 6.273], [9.552, 7.512, 14.22], [5.351, 8.254, 6.227], [6.746, 3.712, 11.437], [10.276, 6.905, 12.926], [2.798, 0.661, 8.486], [1.136, 3.155, 12.227], [8.538, 10.018, 10.85], [3.371, 2.082, 12.901], [9.176, 7.733, 6.071], [5.084, 4.227, 7.013], [10.095, 8.07, 7.368], [2.203, 3.553, 6.605], [0.196, 9.522, 7.724], [6.27, 3.27, 6.445], [4.989, 9.603, 8.438], [8.791, 0.074, 13.808], [9.394, 0.018, 7.638], [9.636, 8.897, 10.966], [4.152, 4.587, 9.996], [2.123, 1.965, 6.3], [1.606, 7.046, 15.59], [7.95, 10.356, 12.418], [3.332, 3.259, 10.58], [6.756, 10.362, 6.722], [8.835, 9.25, 5.454], [4.445, 9.704, 12.735], [7.58, 0.633, 14.797], [10.26, 2.956, 9.095], [2.582, 0.539, 6.887], [6.294, 7.138, 6.944], [2.868, 9.178, 10.589], [7.734, 7.048, 6.264], [3.707, 4.725, 12.963], [8.273, 3.476, 10.736], [3.628, 3.382, 13.888], [8.487, 3.599, 15.234], [2.28, 8.541, 15.688], [1.89, 1.023, 10.879], [10.331, 5.324, 7.876], [3.29, 5.899, 10.043], [3.244, 7.382, 12.299], [8.828, 2.438, 9.587], [7.363, 4.354, 12.807], [3.7, 4.014, 6.196], [6.032, 8.76, 9.408], [6.18, 1.988, 16.924], [2.496, 6.862, 22.883], [5.993, 0.179, 24.41], [0.745, 0.493, 22.584], [5.992, 2.986, 24.348], [4.233, 7.137, 18.646], [9.496, 1.612, 22.878], [4.217, 8.291, 20.338], [7.413, 7.341, 18.444], [2.493, 0.18, 24.406], [4.445, 2.962, 20.307], [2.458, 6.996, 20.666], [5.997, 8.239, 24.356], [5.997, 6.863, 22.887], [6.197, 2.224, 11.65], [3.531, 4.293, 18.986], [4.246, 9.528, 23.982], [0.842, 4.709, 19.118], [0.747, 9.53, 23.98], [5.492, 5.359, 16.946], [4.245, 0.494, 22.59], [9.496, 5.427, 24.408], [5.991, 5.426, 24.41], [7.75, 8.271, 22.405], [5.851, 0.354, 18.128], [0.745, 5.746, 22.588], [9.578, 0.658, 18.765], [9.688, 0.85, 16.697], [2.494, 5.426, 24.404], [4.245, 5.746, 22.588], [2.492, 2.986, 24.343], [7.745, 5.747, 22.595], [5.454, 9.686, 19.796], [4.239, 3.016, 22.393], [0.743, 4.275, 23.972], [5.864, 7.066, 20.743], [0.745, 8.266, 22.402], [8.091, 6.972, 14.556], [11.069, 3.126, 20.355], [4.241, 4.276, 23.974], [5.994, 1.612, 22.881], [7.929, 4.84, 18.744], [2.156, 6.279, 14.288], [7.747, 9.529, 23.986], [6.143, 1.87, 20.709], [2.494, 1.611, 22.874], [6.138, 5.892, 18.805], [2.499, 8.237, 24.352], [9.494, 2.988, 24.347], [0.74, 3.017, 22.39], [2.326, 0.761, 18.794], [8.1, 2.032, 16.282], [0.763, 8.572, 20.114], [7.748, -0.154, 18.457], [7.743, 3.02, 22.395], [7.746, 0.497, 22.596], [9.497, 8.238, 24.36], [9.513, 7.135, 20.721], [2.612, 1.071, 16.873], [7.744, 4.277, 23.979], [7.77, 3.246, 20.147], [2.417, 5.979, 18.795], [8.408, 2.379, 18.419], [9.5, 0.18, 24.407], [9.603, 5.821, 19.262], [2.469, 2.088, 20.69], [5.952, 4.307, 20.156], [2.6, 9.6, 20.087], [9.704, 9.748, 20.269], [4.254, 8.27, 22.4], [2.657, 3.471, 15.152], [9.497, 6.866, 22.888], [9.475, 1.845, 20.7], [7.608, 8.739, 20.143], [0.822, 9.926, 18.287], [4.266, 1.613, 18.787], [4.822, 6.658, 14.337], [0.749, 1.972, 18.764], [2.412, 6.258, 16.819], [0.633, 7.187, 18.686], [4.162, 3.172, 16.787], [1.019, 0.025, 15.712], [5.686, 0.95, 13.27], [4.403, 7.659, 16.349], [6.778, 5.219, 14.779], [5.175, 9.658, 16.818], [9.909, 1.247, 13.784], [9.619, 3.425, 12.964], [0.909, 7.211, 10.932], [10.507, 7.139, 15.57], [9.591, 9.215, 14.321], [9.443, 4.386, 20.684]]}, "notes_on_the_results": {"known_limit": "Where our DFT code holds a lanthanide's 4f shell in the core, it uses pslibrary's PAW files with an added f projector. That projector was set by agreement with VASP, so a repeat in VASP isn't wholly independent. "}, "run_times": ["melt and quench of 2 cells with the learned potential PET-MAD, 64 runs (164 atoms): 2,072 to 5,028 s each on 4 vCPUs (AMD EPYC, Intel Xeon).", "r²SCAN relaxation in our DFT code, 128 runs (164 atoms): 156 to 1,005 s each on 16 vCPUs (AMD EPYC, Intel Xeon).", "HSE06 single point in our DFT code, 4 runs (164 atoms): 430 to 716 s each on 16 vCPUs (AMD EPYC, Intel Xeon)."]}